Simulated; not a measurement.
{"formula": "SrLaCuSbO6", "space_group": "Pc", "property": "Bader charges", "method": {"name": "r²SCAN+U (U = 3 eV on Cu), with Bader's analysis of the density", "program": "our DFT code", "known_error": "In our tests on over 100 crystals, our DFT code's and VASP's mean charges of an element differed by 0.01 e in the median, and by about 0.3 e at most, in perchlorates, where our DFT code's match a calculation with all the electrons."}, "notes": ["A Bader charge is not an oxidation state: in a salt it's usually smaller, and in an alloy it also counts how the atoms share the space.", "Our own script averages the atoms' charges, and gives any maximum of the density on a bond between two like atoms of a non-metal or metalloid to those atoms.", "The values leave out spin–orbit coupling.", "The remaining notes are on the crystal's structure and ground state.", "In our tests on ten oxides and oxychlorides of divalent Cu, the gap in r²SCAN with a U missed measured ones by 0.4 eV on average, and was from 1.0 too narrow to 0.4 too wide.", "r²SCAN+U can choose the wrong magnetic order, or give one to a crystal that really has none."], "structure": {"cell": {"a": 5.497, "b": 5.517, "c": 10.058, "beta": 122.47}, "sites": [["Sr", "2a", 0, 0.2229, 0], ["La", "2a", 0.4663, 0.2826, 0.4955], ["Cu", "2a", 0.2385, 0.2482, 0.7496], ["Sb", "2a", 0.7353, 0.2496, 0.2481], ["O", "2a", 0.0042, 0.4734, 0.7938], ["O", "2a", 0.0658, 0.0365, 0.2917], ["O", "2a", 0.4173, 0.4731, 0.2084], ["O", "2a", 0.4795, 0.0371, 0.7025], ["O", "2a", 0.5774, 0.268, 0.0216], ["O", "2a", 0.8768, 0.2387, 0.4739]], "relaxed_in": "r²SCAN+U (U = 3 eV on Cu)", "starting_structure": "a calculated one from the Materials Project"}, "values": {"mean_charges_e": {"Sr": 1.63, "La": 2.17, "Cu": 1.26, "Sb": 3.01, "O": -1.35}, "mean_basin_volumes_Å3": {"Sr": 15.8, "La": 18.0, "Cu": 9.1, "Sb": 8.7, "O": 12.8}}, "ground_state": {"method": "r²SCAN+U", "program": "our DFT code", "energy_above_hull_meV_per_atom": 22, "magnetic_order": "antiferromagnetic"}, "run_times": {"this_property": ["Our DFT code, r²SCAN+U single point with Bader charges (40 atoms, 96 k-points, spin-polarised): 5.4 min on 16 vCPUs (AMD EPYC)."]}}